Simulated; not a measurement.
{"formula": "Ag2Al2SeS3", "space_group": "C2", "property": "vacancy", "of": {"defect": "Se vacancy", "charge": 0}, "method": {"name": "r²SCAN supercell, relaxed in a fixed cell", "program": "our DFT code", "known_error": "In 25 pure metals the vacancy's energy was 0.3 eV from the measured one on average and up to 1.1 eV off, and five vacancies other than O's in compounds with a gap were 0.2 to 1.1 eV too low; no alloy or metallic compound was checked, and of magnetic compounds only two oxides, whose O vacancies were 0.3 and 0.9 eV too high."}, "notes": ["It is in a supercell of 64 atoms that repeats every 11.7 Å.", "In the compound the chemical potential of Se is at most its element's, and wherever it is lower, the vacancy costs less by as much.", "Only the neutral defect was calculated, though in a crystal with a gap a charged one may cost less.", "The remaining notes are on the crystal's structure and ground state.", "r²SCAN puts Cu's and Ag's filled d levels too high, so such a compound's gap is typically 0.6 to 1.1 eV too narrow, and can close."], "structure": {"cell": {"a": 11.923, "b": 5.751, "c": 5.847, "beta": 118.53}, "sites": [["Ag", "4c", 0.1339, 0, 0.871], ["Al", "4c", 0.127, 0.5177, 0.3822], ["Se", "2a", 0, 0.2957, 0], ["S", "2b", 0, 0.7198, 0.5], ["S", "4c", 0.2508, 0.267, 0.7026]], "relaxed_in": "r²SCAN", "starting_structure": "a calculated one from the Open Quantum Materials Database"}, "values": {"formation_energy_with_its_atom_put_in_its_element_eV": 2.92, "the_same_with_no_atom_moved_eV": 4.4, "element_as": "trigonal Se (space group P3_121)", "change_of_net_moment_muB": 0.0}, "ground_state": {"method": "r²SCAN", "program": "our DFT code", "energy_above_hull_meV_per_atom": 3, "magnetic_order": "none"}, "repeats": [{"of": "a vacancy", "report": ["Vacancy of Se, by VASP in r²SCAN, with the atoms where our DFT code left them: 2.95 eV, against trigonal Se (space group P3_121). VASP was run without spin, since the first relaxation ended with no moment, so it doesn't check the moment.", "It ran on the relaxation's k-points, where it gave 2.93 eV, and takes the first calculation's correction for finer ones. Its own bands weren't checked for crowding by electrons or holes.", "The repeat keeps the first calculation's atoms and supercell, so it doesn't show whether a lower form was missed, or test the supercell's size."]}], "notes_on_the_results": {"notes": ["Relaxing moves the nearest atoms: 2 Al by 0.20 Å inwards; 2 Ag by 1.21 Å inwards. The distances that shorten by 0.4 Å or more, to under 3.6 Å, are 1 Ag–Ag from 4.13 to 2.67 Å, 2 Ag–Al from 4.25 to 2.85 Å, 2 Ag–Al from 4.04 to 2.91 Å and 2 Ag–Ag from 3.77 to 3.30 Å.", "The crystal's gap in r²SCAN is 2.31 eV, and the vacancy leaves no level deep in it, and no free electrons or holes. Its empty levels lie down to about 0.3 eV under the conduction band, and its filled levels lie in the valence band or near it, so any electrons that it frees lie that low, which doesn't rule out a deep donor.", "A learned potential (PET-OMat) gave DFT its first guess. It also pushed the atoms around this vacancy to look for other minima, and the lowest that it reached in that way led DFT to the form that counts. Such a search can miss a still lower one. From the undistorted crystal, DFT reached the same energy. Also relaxed: the same site from its first guess, 0.65 eV higher (its largest move is Al's 0.58 Å and its shortest new contact is Al–Al at 2.87 Å)."]}, "run_times": {"this_property": ["The learned potential PET-OMat, relaxations of a supercell with a vacancy (63 atoms, 1 defect position): 37 s on 16 vCPUs (Intel Xeon).", "Our DFT code, r²SCAN relaxation in a fixed cell, 4 runs (5 k-points): from 23 s (63 atoms, 4 steps) to 44 s (63 atoms, 11 steps) on 16 vCPUs (AMD EPYC), summing to 2.3 min.", "Our DFT code, r²SCAN single point, 8 runs (63 atoms): from 19 s (5 k-points) to 40 s (20 k-points) on 16 vCPUs (AMD EPYC), summing to 3.9 min.", "Our DFT code, r²SCAN single point, 2 runs (8 atoms): 10 s (40 k-points) and 26 s (160 k-points) on 4 vCPUs.", "Together these used 1.9 vCPU-hours.", "Its runs, timed or not, include those on the perfect crystal, but not any shared ones behind its element's energy."]}}